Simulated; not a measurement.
{"step": "cyclo[C(CH3)(SiI2)CHCHCHCH]* → cyclo[C(CH3)(SiI)CHCHCHCH]* + I*", "face": "PtSi(011)", "about": "Part of a network of reactions for the thermal atomic layer deposition of PtSi on itself. The slab was cut from the crystal at rev-vdW-DF2's lattice (a = 5.657, b = 3.626, c = 5.967 Å), and is 8.2 Å thick, with its lowest 50% of atoms held and Si outermost. In rev-vdW-DF2 it had the lowest surface energy of 37 endings of 9 low-index faces that aren't polar, each in its smallest cell, at chemical potentials midway between those of the film's equilibria with its two neighbouring solids. In rev-vdW-DF2's tests of this slab with Cl, CO and an adatom, a finer k-mesh than the energies' moved an energy of adsorption by up to 0.02 eV (1.4%), and more held layers by 0.11 eV (9.7%), where the percentages are of those energies' mean size.", "method": "Plane-wave PAW DFT in our DFT code. rev-vdW-DF2 made the structures and vibrations, from starts that learned potentials proposed, and r²SCAN+rVV10, optB88-vdW and RPBE are single points on those structures. optB88-vdW is close kin to rev-vdW-DF2, so their agreement shows little, and RPBE has no dispersion, so it binds large fragments too weakly. A star marks what is adsorbed. Each fragment is alone in its cell on a clean face, where a film that grows is crowded and rough. Energies are electronic, with no zero-point energy unless they say so. The slab is Pt48Si48, with its lowest 48 atoms held, in a cell of 1.58 nm² by 25 Å, with a dipole correction. Its k-mesh is 2×2 shifted for structures and 2×2 shifted for energies, which are extrapolated from a Gaussian smearing of 0.2 eV. Each energy had a search for lower electronic states. rev-vdW-DF2's also tested for a magnet, and the other methods have spin only where it found one. Wavenumbers are with the slab held still, so by the reduced mass the stretch of a bond to one of its atoms is too low, by up to about half where that atom is much the lighter. Reactants and products are each at their lowest found, and apart, from runs that aren't among those timed here. Atoms count as bonded within 1.22 times the sum of their covalent radii plus 0.1 Å, and hollows of different stacking aren't told apart.", "search": "The learned potential PET-MAD began 18 scans and 40 guesses with the bonds half made, and refined the lowest, which it also tried at 24 other places. Another learned potential climbed from 32 copies of the lowest tops. DFT tried 3 of the lowest paths, and a lower one may exist. Moves between sites and conformers are taken to be faster than the step. One calculator jumped between all these structures, which is the likely cause of any warning on its trajectory's energy.", "known_errors": ["Against 15 barriers of small molecules on Ru, Rh, Ir and NiAl, derived from measurements (three are those of functionals that match molecular beams, one of them RPBE), the mean absolute error was 0.41 eV (46% of the mean size) in rev-vdW-DF2, 0.50 (55%) in r²SCAN+rVV10, 0.35 (39%) in optB88-vdW and 0.16 (18%) in RPBE. On average rev-vdW-DF2 put the 7 from the gas 0.56 eV (77%) too low, the 5 splittings on the surface 0.29 eV (31%) too low and the 3 recombinations 0.28 eV (22%) too high. In rev-vdW-DF2, 29 differences between them of over 0.2 eV (0.87 on average) were 58% off, and 86% had the right sign. So rev-vdW-DF2 missed our pass mark (0.2 eV and 25%, with differences under 50% off and 85% right in sign). RPBE met it. Trends between faces are barely tested. No measured case had a halogen, a precursor or a large ligand, or was on Mo or a silicide.", "A random 162 steps were searched again on PET-MAD alone, about three times as hard and from another seed. In rev-vdW-DF2 its top was over 0.1 eV lower (about 14% of a typical barrier) in 24, and that much higher in 11. Only 10 of the lower ones were converged saddles that lead to the products, and those were at most 0.5 eV lower.", "As a test of the program alone, VASP made r²SCAN+rVV10 single points on the same structures for 1099 steps of smaller fragments without spin. Its barriers differed from our DFT code's by a mean 0.004 eV (0.6% of their mean size), and by at most 0.03."], "outcome": "The top is a saddle that was converged on DFT's forces, with a negative curvature along its mode. DFT relaxations from its two sides gave the structures before and after it. Those could stop at 0.05 eV/Å, so either may be a shelf and no true minimum.", "top_above_the_reactants_eV": {"rev-vdW-DF2": 0.59, "r²SCAN+rVV10": 0.57, "optB88-vdW": 0.54, "RPBE": 0.37, "range": "0.22 eV, 43% of their mean size (0.05 eV without RPBE)"}, "reaction_energy_eV": {"rev-vdW-DF2": -0.16, "r²SCAN+rVV10": -0.25, "optB88-vdW": -0.08, "RPBE": -0.36, "range": "0.28 eV, 132% of their mean size (0.17 eV without RPBE)", "signs": "agree"}, "rates": {"about": "By transition-state theory, at kT/h over the highest in free energy of the top and the two sides, with no tunnelling, diffusion or count of equivalent paths. Where two fragments meet, a constant is per site, and is to be multiplied by both coverages. The adsorbate's atoms vibrate harmonically on a rigid slab, with imaginary modes and those under 50 cm⁻¹ raised to that, which understates the entropy of what is loosely bound.", "°C": [200, 300, 400], "forward": {"rev-vdW-DF2_zero_point_change_to_the_top_eV": -0.03, "rev-vdW-DF2_prefactor_over_the_top_at_300_°C_per_s": "4.2e+12", "log10_rate_constant_per_s": {"rev-vdW-DF2": [6.7, 7.7, 8.5], "r²SCAN+rVV10": [6.8, 7.8, 8.6], "optB88-vdW": [7.1, 8.1, 8.8], "RPBE": [9.0, 9.7, 10.1], "range": [2.3, 2.0, 1.6], "range_without_RPBE": [0.4, 0.4, 0.3]}}, "backward": {"rev-vdW-DF2_zero_point_change_to_the_top_eV": -0.02, "rev-vdW-DF2_prefactor_over_the_top_at_300_°C_per_s": "3.5e+12", "log10_rate_constant_per_s": {"rev-vdW-DF2": [4.7, 6.1, 7.1], "r²SCAN+rVV10": [3.9, 5.4, 6.5], "optB88-vdW": [6.0, 7.2, 8.0], "RPBE": [4.9, 6.3, 7.2], "range": [2.1, 1.8, 1.5], "range_without_RPBE": [2.1, 1.8, 1.5]}}}, "in_rev-vdW-DF2": {"apart": {"cyclo[C(CH3)(SiI2)CHCHCHCH]*": "Si to 1 Pt; I to 1 Si; C to 1 Si (×2)", "cyclo[C(CH3)(SiI)CHCHCHCH]*": "Si to 2 Pt; I to 1 Si; C to 1 Si (×2)", "I*": "I to 1 Si"}, "along_the_path": {"before": {"eV_against_the_top_on_the_structures_mesh": -0.59, "parting_Si6–I7_Å": 2.6, "bonded": "Si to 1 Pt; I to 1 Si; C to 1 Si (×2)"}, "top": {"eV_against_the_top_on_the_structures_mesh": 0.0, "parting_Si6–I7_Å": 3.96, "bonded": "Si to 1 Pt and 1 Si; I to 1 Si; C to 1 Si (×2)"}, "after": {"eV_against_the_top_on_the_structures_mesh": -0.18, "parting_Si6–I7_Å": 4.42, "bonded": "Si to 1 Pt and 1 Si; I to 1 Si; C to 1 Si (×2)"}}, "at_the_top": {"bonds_to_the_slab_Å": {"Si6–Pt(s)": [2.36], "Si6–Si(s)": [2.39], "I7–Si(s)": [2.5], "C9–Si(s)": [1.96], "C15–Si(s)": [2.1]}, "own_bonds_Å": {"C1–C5": 1.53, "C5–Si6": 1.93, "Si6–I8": 2.49, "C5–C9": 1.57, "C9–C11": 1.5, "C11–C13": 1.35, "C5–C15": 1.55, "C13–C15": 1.47}, "bader_charge_e": -0.91, "bader_charges_e": {"C1": 0.03, "C5": -0.57, "Si6": 1.4, "I7": -0.44, "I8": -0.43, "C9": -0.58, "C11": -0.05, "C13": -0.03, "C15": -0.41}, "work_function_eV": {"clean": 5.07, "with_it": 4.66}, "d_band_centre_of_the_bonded_atoms_when_clean_eV": -3.52, "largest_move_of_a_slab_atom_Å": 0.65, "wavenumbers_cm-1": "26 28 42 53 80 94 113 133 149 173 195 242 259 267 333 361 421 441 550 635 731 746 759 800 872 898 936 961 1009 1032 1044 1071 1087 1104 1186 1232 1308 1352 1435 1438 1520 2926 2950 2987 2990 3015 3084 3101", "structure_Å": "C1 0.00 0.00 3.92; H2 0.69 -0.65 4.48; H3 0.00 0.99 4.40; H4 -1.02 -0.42 4.00; C5 0.44 0.08 2.46; Si6 -0.44 1.38 1.33; I7 -4.25 0.89 2.30; I8 -1.01 3.39 2.68; C9 0.58 -1.36 1.86; H10 -0.09 -2.08 2.36; C11 2.04 -1.65 2.03; H12 2.47 -2.65 1.90; C13 2.75 -0.52 2.22; H14 3.84 -0.46 2.25; C15 1.87 0.66 2.28; H16 2.13 1.46 2.98; Pt(s) -0.74 0.67 -0.90; Si(s) 1.75 1.60 0.41; Si(s) -4.66 1.45 -0.10; Si(s) 0.19 -1.45 -0.05"}}, "doubts": ["Some of these results are doubtful; see the notes after them."], "notes_on_the_results": {"doubts": ["On a rigid slab the saddle has no imaginary mode, so its lowest one is left out of the rates."]}, "run_times": ["a search for a fragment's poses with the learned potential PET-MAD (112 atoms): 726 s on 16 vCPUs (AMD EPYC).", "a search for a step's saddles with the learned potential PET-MAD (112 atoms): 651 s on 16 vCPUs (AMD EPYC).", "rev-vdW-DF2 search for a saddle and its ends in our DFT code, with the learned potential PET-MAD choosing the steps (112 atoms): 2,955 s on 16 vCPUs (Intel Xeon).", "rev-vdW-DF2 relaxation of a slab in our DFT code (96 atoms): 43 s on 16 vCPUs (AMD EPYC).", "rev-vdW-DF2 single point on a slab in our DFT code, with a search for lower electronic states, 3 runs (96 to 112 atoms): 25 to 336 s each on 16 vCPUs (AMD EPYC).", "r²SCAN+rVV10 single point on a slab in our DFT code, with a search for lower electronic states, 2 runs (96 to 112 atoms): 137 to 193 s each on 16 vCPUs (AMD EPYC).", "optB88-vdW single point on a slab in our DFT code, with a search for lower electronic states, 2 runs (96 to 112 atoms): 42 to 54 s each on 16 vCPUs (AMD EPYC).", "RPBE single point on a slab in our DFT code, with a search for lower electronic states, 2 runs (96 to 112 atoms): 25 to 68 s each on 16 vCPUs (AMD EPYC, Intel Xeon).", "searches for saddles and their ends with a learned potential, and not DFT (112 atoms): 18 s on one shared H100.", "rev-vdW-DF2 force constants of an adsorbate by finite differences in our DFT code, 3 runs (112 atoms): 576 to 1,341 s each on 16 vCPUs (AMD EPYC, Intel Xeon)."]}